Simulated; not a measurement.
{"formula": "ErPdSb", "space_group": "F-43m", "property": "the elastic constants, and the bulk, shear and Young's moduli", "method": {"name": "small strains, starting from the crystal as relaxed in vdW-DF2", "program": "VASP 6.6.1", "run_in": "vdW-DF2", "as_run": ["VASP strained the relaxed crystal, in vdW-DF2."], "in_general": "The cell is strained slightly along each independent direction, its atoms are relaxed, and the elastic constants are read from the stresses, in the ground state's own method and magnetic order. The moduli are Hill's means for a dense polycrystal at 0 K. They say how a perfect crystal gives at first, and nothing of when it yields or breaks. Our DFT code, VASP or ABINIT gives the forces and stresses, and our own scripts fit the constants to them. Outside our DFT code they also relax the atoms, and they correct VASP's stress for its cutoff.", "caveats": ["Our PAW files hold the 4f electrons of Er in the core, as those of a trivalent ion, so its 4f moments and levels are left out unless a method treats that shell by name."]}, "notes": ["VASP strained the relaxed crystal, in vdW-DF2."], "structure": {"cell": {"a": 6.753}, "sites": [["Er", "4a", 0, 0, 0], ["Pd", "4c", 0.25, 0.25, 0.25], ["Sb", "4b", 0.5, 0.5, 0.5]], "relaxed_in": "vdW-DF2", "starting_structure": "a calculated one from the Materials Project"}, "values": {"bulk_modulus_in_GPa": 74, "shear_modulus_in_GPa": 32, "Young's_modulus_in_GPa": 83}, "notes_on_the_results": {"notes": ["Elastic constants in GPa (atoms relaxed under strains of about 2%): C₁₁ = 107, C₁₂ = 56.7, C₄₄ = 37.0.", "A polycrystal, by Hill's mean: bulk modulus 73.6 GPa, shear modulus 31.8 GPa, Young's modulus 83.4 GPa, Poisson's ratio 0.31."]}, "run_times": {"this_calculation": ["The learned potential PET-OMat, finite-difference Hessian to precondition DFT's relaxation, 2 runs (3 atoms): 17 to 18 s each on 4 vCPUs (AMD EPYC).", "VASP, vdW-DF2 relaxation in a fixed cell for the elastic constants, 2 runs (3 atoms, 16×16×16 k-mesh, 3 steps): 4.5 to 6.6 min each on 16 vCPUs.", "Together these used 3.0 vCPU-hours."]}}